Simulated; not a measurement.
{"formula": "YCu2", "space_group": "Imma", "property": "relaxed structure and ground state", "method": {"name": "r²SCANh", "program": "dft", "in_general": "The crystal is relaxed with density functional theory in a plane-wave PAW code, using r²SCANh, a hybrid of r²SCAN with a tenth of exact exchange, with spin. DFT starts from a learned potential's guess (PET-MAD or PET-OMat) where that lies near the starting structure, and from the starting structure too where the guess goes far. A few collinear magnetic orders are tried wherever a moment survives, and the relaxation keeps the starting symmetry unless such an order lowers it. All this is at 0 K, for perfectly ordered crystals, without zero-point energy, spin–orbit coupling, a Hubbard U or long-range dispersion forces. Here r²SCAN relaxes each crystal first and searches its magnetic orders. r²SCANh then relaxes it again on a coarser k-mesh, and its energy is corrected to the usual mesh by the change that r²SCAN shows between the two. That leaves an error of about 2 meV per atom in an insulator, and up to 20 in a metal. Where both functionals give a crystal no moments and a gap of over 0.15 eV, and r²SCAN shows that the coarser mesh displaces its structure, that is corrected in the same way."}, "notes": ["r²SCANh began from r²SCAN's result, and ran on a coarser k-mesh. Its energy is corrected to the usual mesh by the change that r²SCAN shows between the two, which in a metal leaves it uncertain by 5 to 20 meV per atom."], "structure": {"cell": {"a": 4.249, "b": 6.79, "c": 7.383}, "sites": [["Y", "4e", 0, 0.25, 0.0426], ["Cu", "8h", 0, 0.0505, 0.6645]], "relaxed_in": "r²SCANh", "starting_structure": "a measured one from the Crystallography Open Database", "before_relaxation": {"space_group": "Imma", "cell": {"a": 4.308, "b": 6.891, "c": 7.303}, "sites": [["Y", "4e", 0, 0.25, 0.046], ["Cu", "8h", 0, 0.052, 0.662]]}}, "values": {"volume_Å3_per_atom": 17.75, "density_g_per_cm3": 6.74, "formation_energy_eV_per_atom": -0.228, "band_gap_eV": 0.0, "magnetic_order": "none"}, "measured": ["Measured at an unlisted temperature: a = 4.308 Å, b = 6.891 Å and c = 7.303 Å (Kejriwal and Ryba, Acta Crystallographica 16, 853, 1963; COD 2310298). The relaxed volume is 1.8% smaller. In the measured cell, the relaxed fractional coordinates put every atom within 0.03 Å of its measured place."], "notes_on_the_results": {"notes": ["Relaxed YCu₂: space group Imma, 6 atoms in the primitive cell, 17.75 Å³ per atom, 6.74 g/cm³", "Neighbours: Y has 12 Cu at 2.95 to 3.10 Å and 2 Y at 3.45 Å. Cu has 4 Cu (2 at 2.47, 1 at 2.52 and 1 at 2.71 Å) and 6 Y at 2.95 to 3.10 Å.", "Formation energy: −0.228 eV per atom, from hcp Y (space group P6_3/mmc, ferromagnetic in the lowest state that our search found in r²SCANh, unlike the real metal; the moments lower it by about 75 meV per atom) and fcc Cu (space group Fm-3m).", "Magnetism: no moments. No lower state with moments came from a search in r²SCAN.", "r²SCAN had relaxed the crystal to 17.65 Å³ per atom.", "Band gap (r²SCANh): none, so it is a metal."]}, "run_times": {"this_calculation": ["r²SCAN single point, 12 runs: from 4 s (6 atoms, 144 k-points) to 84 s (12 atoms, 160 k-points, spin-polarised, light settings) on 4 vCPUs, summing to 5.9 min.", "r²SCAN single point, 2 runs (12 atoms, 180 k-points, spin-polarised, light settings): 21 to 22 s each on 16 vCPUs (Intel Xeon).", "r²SCAN relaxation (6 atoms, 360 k-points, 7 steps): 85 s on 4 vCPUs (Intel Xeon).", "r²SCAN relaxation (6 atoms, 864 k-points, 6 steps): 63 s on 16 vCPUs (Intel Xeon).", "r²SCANh relaxation (6 atoms, 144 k-points, 8 steps): 90 min on 16 vCPUs (AMD EPYC).", "Together these used 25 vCPU-hours."]}}